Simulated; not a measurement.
{"property": "capture of carriers at a defect's level", "host": "β-Si₃N₄", "formula": "Si3N4", "space_group": "P6_3/m", "defect": "Sb on a site of N", "symbol": "Sb_N", "level": "(+4/+3)", "lies_on": "site 2 of N's 2 kinds (3 Si at a mean 1.74 Å in the crystal)", "series": ["Capture at the levels of Sb_N in β-Si₃N₄", "Capture at the (+4/+3) level of Sb_N in β-Si₃N₄, alone and with a neighbouring defect", "Capture at the (+4/+3) level of defects on a site of N in β-Si₃N₄", "Capture at the (+4/+3) level of Sb on an anion's site, in several hosts"], "method": "Every value is calculated by DFT, and not measured, in our plane-wave PAW DFT code. Each is under its method's name: the screened hybrid HSE06; DD-r²SCAN, which is r²SCAN with a share of 1/ε∞ = 0.248 of unscreened exact exchange; the middle-range hybrid HISS; or plain r²SCAN, whose gap is too narrow. The cell has 168 sites, on r²SCAN's lattice, with one mean-value k-point and smooth cutoffs centred on 480 eV (HSE06 and HISS) and 510 eV (DD-r²SCAN and r²SCAN). Each charge's start came from a search of many sites, shapes and spins in r²SCAN and HSE06. HSE06 relaxed those starts. To find two states that a downhill path joins, one charge's structure is then given the other charge and relaxed. Each method relaxed both states at those spins, and followed each along the line through the minima, with closed shells kept unpolarised. Lower electronic states were searched for at both minima's structures, and not at the other points. The points take a looser SCF tolerance than the default, which moved a test's energy by under 0.2 meV. Where the carrier leaves its orbital on the defect, the difference of the two curves is extended as a straight line. Levels have Kumagai and Oba's correction (Phys. Rev. B 89, 195205), and count from that method's own band edges. The ions beyond the cell are added, as a second vibration that a point charge displaces, to the relaxation energies, Huang–Rhys factors, light, barriers and cross-sections. Cross-sections follow Alkauskas, Yan and Van de Walle (Phys. Rev. B 90, 075202), on each method's anharmonic curves. All take HSE06's electron–phonon coupling with the bands within 26 meV of the edge, uncorrected for the cell's charge, and a point charge's Sommerfeld factor at HSE06's harmonic mean mass. That analysis is by our own code. There is no spin–orbit coupling, dispersion term, vibrational entropy or narrowing of the gap by vibrations.", "lab_check": {"result": "This kind missed most of the marks that were set before it was compared with measurements. Only its levels passed. The figures are HSE06's, mostly for Si, Ge and GaN, and no gate oxide or silicon nitride was checked.", "levels": "Passed in HSE06 and DD-r²SCAN, and missed in the other two. 55 of 57 were found, and missed by 0.13 eV on average (10% of the gap), and by up to 0.67. DD-r²SCAN's missed by 0.13, HISS's by 0.18 and r²SCAN's by 0.28. Differences within a host missed by 0.14 eV, which is 90% of their mean size, though those over 0.2 eV had the right sign in 93% of pairs. The only three in oxides (Ga₂O₃ and ZnO) were all about 0.4 eV too shallow (34 to 71% of their depth). HSE06's gaps of GaN and AlN are 8% too narrow, and the other hybrids' 5 to 16% too wide. Oxides' gaps may be further off.", "relaxation_energies": "Missed. 20 were too large by 0.17 eV on average (53% of the measured mean), as an offset and not a factor, and the other hybrids' were larger still. In GaN about 0.07 eV of that comes from how the measured ones are defined. Changes within a host were good to 28%, and those over 0.1 eV had the right sign in 96% of pairs. Ten phonon energies were 37% too low, largely as they leave out the ions beyond the cell.", "light": "Missed. All 16 energies were too low, by 0.45 eV on average (17%; DD-r²SCAN's missed by 12% and HISS's by 11%) and by up to 1.3 in ZnO, though changes over 0.2 eV within a host all had the right sign. Ten widths in GaN were within 11% on average, but their order was unreliable.", "cross_sections": "Missed badly. 30 of 44 got a value. The 16 that release under three times their relaxation energy were off by a median factor of 10, and by up to 10⁵. The other 14 were off by a median factor of about 6,000, and by up to 10¹⁰ or more, nearly all too low, as were all 7 at attractive centres.", "barriers": "Missed. The cross-sections' own had a value for only 11, which missed by 0.02 eV on average, or as much as their size. Of the 16 classical barriers on the curves, 8 were under 0.1 eV, and the rest were 0.12 to 2.3 eV. So a high barrier or a small cross-section here doesn't show that the real capture is slow."}, "known_error": "A random sample, of 69 levels of 25 defects, was repeated in HSE06 in a cell about twice as large, at one k-point. In gaps over 2 eV the levels moved by 0.3% of the gap on average, the relaxation energies by 1.5% of their mean and the barriers by 5% of theirs. In narrower gaps those were 1.3%, 7% and 27%, the last mostly in a few cases. Cross-sections typically moved under twofold, but at worst by over 10⁵ (in Ge). By the later, fuller set of those repeats, about one in nine distances between the minima, and one in seven Huang–Rhys factors, moved by 10% or more. Searching 26 crossings in all coordinates changed their barriers by about 20% of their mean, and lowered 5 by over 0.1 eV. In a small cell, VASP's HSE06 repeated 172 sums of the two relaxation energies to 0.3% of their mean in the wider gaps, and to 0.5% in the narrower. In one more it ended in another electronic state, and was 55% higher. A barrier that rests on an extended curve is rough. Searching 47 defects again, with three times the random moves, found a state that was over 0.1 eV lower at 5 of their 154 stable charges (3%), all in oxides.", "definitions": "Q is the mass-weighted distance along the straight line from the higher charge's minimum (x = 0) to the lower's (x = 1). A charge's relaxation energy is its energy at the other's structure above its own minimum. Its phonon energy is from the cell's curvature along Q about that minimum, and its Huang–Rhys factor counts the phonons in its relaxation. A barrier on the curves is the least classical energy at which the two states meet, with the carrier at its band's edge. Tunnelling or a crossing off the line can make a real activation energy far lower, and a repulsive centre's field adds to it. Marcus's is (released − λ)²/4λ, for the mean relaxation energy λ, where the two are within twofold. A capture is inverted if it releases more than the final charge's relaxation energy. Light's energies are vertical ones, between the level and that band's edge. They're given where they lie in the gap and both charges keep the carrier on the defect, and don't show that it glows. A width is at half height, for a Gaussian. It takes one vibration along the line for all those in the cell, and so is narrower than they would give wherever soft and stiff ones both take part. A cross-section is for direct capture by many phonons alone, into one final structure, and is the coefficient over √(3kT/m), with the density-of-states mass. It leaves out capture through excited or hydrogen-like states, other vibrations, Auger capture and light, so a real one can be far larger. The carrier is taken to be in its band, though many oxides trap holes by themselves. A host's atom between the sites, with an empty site beside it, has sometimes just swung aside by about 1 Å, with its bonds whole. A small v is a vacancy.", "notes_with_values_in_HSE06_unless_they_name_another_method": ["Some of these results are doubtful; see the notes after them."], "band_gap_eV": {"HSE06": 5.77, "DD-r²SCAN": 6.95, "HISS": 6.62, "r²SCAN": 4.99}, "level_above_valence_band_eV": {"HSE06": 0.09, "DD-r²SCAN": 0.45, "HISS": 0.42, "r²SCAN": -0.52}, "distance_between_the_minima_u½Å": {"HSE06": 2.77, "DD-r²SCAN": 2.48, "HISS": 2.54, "r²SCAN": 2.65}, "longest_move_of_an_atom_Å": {"HSE06": 0.22, "DD-r²SCAN": 0.19, "HISS": 0.2, "r²SCAN": 0.21}, "part_of_each_relaxation_energy_from_ions_beyond_the_cell_eV": 0.21, "states": [{"charge": 4, "net_spin_μB": 0, "structure_in_HSE06": "One Si lies between the sites, with 4 N at 1.66 to 1.82 Å and 1 Si at 2.46 Å. One Sb lies between the sites, with 6 N at 2.34 to 2.94 Å and 4 Si at 2.83 to 3.00 Å. A 4-fold site of Si is empty, 1.02 Å from the Si and 2.10 Å from the Sb. A 3-fold site of N is empty, 2.75 Å from the Si and 1.86 Å from the Sb. The two empty sites are 1.73 Å apart. Those two atoms are 2.87 Å apart.", "relaxation_energy_eV": {"HSE06": 0.85, "DD-r²SCAN": 0.88, "HISS": 0.95, "r²SCAN": 0.73}, "phonon_energy_meV": {"HSE06": 27, "DD-r²SCAN": 31, "HISS": 31, "r²SCAN": 26}, "Huang_Rhys_factor": {"HSE06": 26.0, "DD-r²SCAN": 24.0, "HISS": 25.0, "r²SCAN": 22.0}}, {"charge": 3, "net_spin_μB": 1, "structure_in_HSE06": "One Si lies between the sites, with 4 N at 1.66 to 1.82 Å and 1 Si at 2.45 Å. One Sb lies between the sites, with 6 N at 2.46 to 2.99 Å and 4 Si at 2.63 to 2.95 Å. A 4-fold site of Si is empty, 1.04 Å from the Si and 2.03 Å from the Sb. A 3-fold site of N is empty, 2.77 Å from the Si and 1.65 Å from the Sb. The two empty sites are 1.73 Å apart. Those two atoms are 2.88 Å apart.", "relaxation_energy_eV": {"HSE06": 0.89, "DD-r²SCAN": 0.93, "HISS": 0.99, "r²SCAN": 0.81}, "phonon_energy_meV": {"HSE06": 28, "DD-r²SCAN": 32, "HISS": 33, "r²SCAN": 28}, "Huang_Rhys_factor": {"HSE06": 26.0, "DD-r²SCAN": 24.0, "HISS": 25.0, "r²SCAN": 23.0}}], "electron_capture": {"reaction": "Sb_N(+4) + e⁻ → Sb_N(+3)", "centre": "attractive", "energy_released_eV": {"HSE06": 5.68, "DD-r²SCAN": 6.5, "HISS": 6.2, "r²SCAN": 5.51}, "barrier_rests_on_an_extended_curve_in": "HSE06, DD-r²SCAN, HISS and r²SCAN", "barrier_on_the_curves_eV": {"HSE06": "over 2.5", "DD-r²SCAN": "over 2.5", "HISS": "over 2.5", "r²SCAN": "over 2.5"}, "Marcus's_barrier_eV": {"HSE06": "over 2.5", "DD-r²SCAN": "over 2.5", "HISS": "over 2.5", "r²SCAN": "over 2.5"}, "emitted_light_eV": {"HSE06": 4.79, "DD-r²SCAN": 5.57, "HISS": 5.22, "r²SCAN": 4.7}, "its_width_at_0_K_eV": {"HSE06": 0.49, "DD-r²SCAN": 0.52, "HISS": 0.53, "r²SCAN": 0.48}, "doubts_on_the_cross_section": "In HSE06 the capture releases over three times its relaxation energy, where one vibration gives far too little, and other routes usually take over. An attractive centre often captures much faster through its hydrogen-like states.", "direct_multiphonon_cross_section_at_300_K_cm²": {"HSE06": "under 1e-24", "DD-r²SCAN": "under 1e-24", "HISS": "under 1e-24", "r²SCAN": "under 1e-24"}, "in_HSE06": {"coupling_eV_per_u½Å": 0.0008, "coupling_taken_at": "Sb_N(+3)", "Sommerfeld_factor_at_300_K": 58.0}}, "hole_capture": {"reaction": "Sb_N(+3) + h⁺ → Sb_N(+4)", "centre": "repulsive", "energy_released_eV": {"HSE06": 0.09, "DD-r²SCAN": 0.45, "HISS": 0.42, "r²SCAN": -0.52}, "barrier_on_the_curves_eV": {"DD-r²SCAN": 0.06, "HISS": 0.08}, "Marcus's_barrier_eV": {"HSE06": 0.17, "DD-r²SCAN": 0.06, "HISS": 0.08, "r²SCAN": 0.54}, "absorbed_light_that_frees_the_carrier_eV": {"HSE06": 0.98, "DD-r²SCAN": 1.38, "HISS": 1.41, "r²SCAN": 0.29}, "doubts_on_the_cross_section": "In r²SCAN the curves cross close to the minimum at which the coupling was taken, where a coupling that is linear in the move vanishes, so the cross-section may be off tenfold or more, mostly by being too small. A point charge overstates the repulsion of so heavy or weakly screened a carrier.", "direct_multiphonon_cross_section_at_300_K_cm²": {"HSE06": "under 1e-24", "DD-r²SCAN": "under 1e-24", "HISS": "under 1e-24", "r²SCAN": "under 1e-24"}, "in_HSE06": {"coupling_eV_per_u½Å": 0.0085, "coupling_taken_at": "Sb_N(+4)", "Sommerfeld_factor_at_300_K": 5.6e-10}}, "agreement_between_methods": {"the_level_lies": {"in the gap's lower half": "HSE06, DD-r²SCAN and HISS", "outside the gap": "r²SCAN"}, "the_lower_barrier_on_the_curves_is": {"the hole's": "HSE06, DD-r²SCAN, HISS and r²SCAN"}, "the_electron's_capture_is": {"inverted": "HSE06, DD-r²SCAN, HISS and r²SCAN"}, "the_hole's_capture_is": {"not inverted": "HSE06, DD-r²SCAN, HISS and r²SCAN"}, "range_of_λ_among_the_hybrids_as_percent_of_its_mean": 11}, "atoms_in_HSE06": {"orbital_that_takes_the_carrier": "By Löwdin's projections at x = 0.5 and one k-point, which can make like atoms differ, it has 38% on Sb1 (mostly p), 10% on Si3 (mostly p), 10% on Si2 (mostly p), 7% on N6 (mostly p), 7% on N7 (mostly p) and 6% on N2 (mostly p), and 3% on the half of the atoms that is furthest from the defect.", "bonds_and_near_distances_that_change_most_Å_from_+4_to_+3": ["N5–Sb1 2.573 → 2.808", "N2–Sb1 2.339 → 2.464", "N3–Sb1 2.339 → 2.460", "Si5–N2 1.845 → 1.817", "Si4–N3 1.846 → 1.818", "N6–Si6 1.789 → 1.762"], "columns": "atom | place at x = 0, in Å from the defect's middle | move to x = 1, in Å | moments at x = 0 and 1, in μB | Bader charges likewise", "nearest_atoms": ["Sb1 | -0.07 1.51 0.00 | -0.19 -0.11 0.00 | 0.00 0.32 | 1.23 0.80", "Si1 | 1.13 -1.09 0.00 | 0.02 -0.01 0.00 | 0.00 0.01 | 3.15 3.16", "N1 | 0.10 -2.38 0.00 | 0.01 -0.01 0.00 | 0.00 0.00 | -2.39 -2.39", "N2 | 1.08 0.01 1.37 | 0.05 -0.08 0.03 | 0.00 0.05 | -2.25 -2.30", "N3 | 1.08 0.01 -1.37 | 0.05 -0.08 -0.03 | 0.00 0.05 | -2.25 -2.30", "N4 | 2.64 -2.11 0.00 | 0.02 -0.02 0.00 | 0.00 0.00 | -2.40 -2.41", "Si2 | -2.28 0.59 1.52 | 0.05 0.03 0.04 | 0.00 0.11 | 2.65 2.58", "Si3 | -2.28 0.59 -1.52 | 0.05 0.03 -0.05 | 0.00 0.11 | 2.65 2.58", "N5 | 2.47 1.94 0.00 | 0.03 -0.01 0.00 | 0.00 0.00 | -2.34 -2.37", "N6 | -2.32 2.32 -1.43 | -0.10 0.04 -0.02 | 0.00 0.08 | -2.33 -2.34", "N7 | -2.32 2.32 1.43 | -0.09 0.04 0.02 | 0.00 0.08 | -2.33 -2.34", "Si4 | 2.61 1.03 -1.49 | -0.03 -0.01 0.01 | 0.00 0.00 | 3.17 3.18", "Si5 | 2.61 1.03 1.49 | -0.03 -0.01 -0.01 | 0.00 0.00 | 3.18 3.18", "Si6 | -2.37 3.29 -2.94 | -0.02 0.01 -0.01 | 0.00 0.01 | 3.19 3.19"]}, "curves_in_HSE06": {"columns": "x | Q in u½Å | the cell's energy in eV above its own minimum, of Sb_N(+4) | of Sb_N(+3). Brackets mark a point that the curve leaves out, as one charge's electrons are changing their state there or before it, and a dash one that wasn't obtained.", "points": ["-2.04 | -5.65 | 2.614 | (5.091)", "-1.49 | -4.13 | 1.398 | 3.553", "-0.97 | -2.68 | 0.595 | 2.346", "-0.46 | -1.28 | 0.138 | 1.381", "0.00 | 0.00 | 0.000 | 0.680", "0.25 | 0.69 | 0.041 | 0.392", "0.50 | 1.38 | 0.163 | 0.178", "0.75 | 2.07 | 0.366 | 0.046", "1.00 | 2.77 | 0.648 | 0.000", "1.44 | 3.99 | 1.319 | 0.147", "1.89 | 5.23 | (2.147) | 0.603", "2.35 | 6.51 | (3.014) | 1.390", "2.86 | 7.92 | – | 2.513"]}, "host_crystal": {"primitive_cell_Å": ["0.0000 0.0000 -2.9061", "3.8027 -6.5865 0.0000", "-7.6055 0.0000 0.0000"], "supercell_matrix": [[0, 2, 1], [0, 1, -1], [-4, -1, 0]], "nearest_image_Å": 13.2, "means_over_directions_in_r²SCAN": {"optical_permittivity": 4.02, "static_permittivity": 7.75, "mean_longitudinal_optical_phonon_meV": 130}, "masses_of_one_band_and_valley_in_HSE06": {"electron": {"density_of_states": 0.71, "harmonic_mean": 0.47}, "hole": {"density_of_states": 1.0, "harmonic_mean": 0.96}}}, "notes_on_the_results": {"notes_with_values_in_HSE06_unless_they_name_another_method": ["In Sb_N(+4), Sb has left its site.", "In Sb_N(+3), Sb has left its site.", "In HSE06, DD-r²SCAN, HISS and r²SCAN the charge correction of Sb_N(+4) is large or fits poorly, so the level is less sure.", "In r²SCAN the level lies outside the gap, so one of the two charges would give up its carrier to a band."]}, "run_times": ["HSE06 relaxation and search for lower electronic states in our DFT code, 3 runs (168 atoms): 15 to 28 s each on one H200.", "HSE06 in our DFT code: both charges' relaxations, the points of both curves, and the searches for lower electronic states (168 atoms): 126 s on one H200.", "HSE06 relaxation of the perfect supercell, and band edges in the primitive cell, in our DFT code (168 atoms): 27 s on one H200.", "HSE06 electron–phonon couplings with the band edges in our DFT code (168 atoms): 88 s on one H200.", "DD-r²SCAN in our DFT code: both charges' relaxations, the points of both curves, and the searches for lower electronic states (168 atoms): 168 s on one H200.", "DD-r²SCAN relaxation of the perfect supercell, and band edges in the primitive cell, in our DFT code (168 atoms): 17 s on one H200.", "HISS in our DFT code: both charges' relaxations, the points of both curves, and the searches for lower electronic states (168 atoms): 180 s on one H100.", "HISS relaxation of the perfect supercell, and band edges in the primitive cell, in our DFT code (168 atoms): 37 s on one H200.", "r²SCAN in our DFT code: both charges' relaxations, the points of both curves, and the searches for lower electronic states (168 atoms): 320 s on 32 vCPUs (AMD EPYC).", "r²SCAN relaxation of the perfect supercell, and band edges in the primitive cell, in our DFT code (168 atoms): 12 s on 32 vCPUs (AMD EPYC)."]}